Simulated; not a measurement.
{"title": "The residual resistivity of RuAl (CsCl type) with a long-range order of 0.91", "composition, at.%": {"Ru": 50.0, "Al": 50.0}, "the perfect crystal": "RuAl (CsCl type), Pm-3m (221)", "series": ["The residual resistivity of RuAl (CsCl type) as it loses its order", "The residual resistivity of aluminides with a long-range order of about 0.9"], "method": "The Kubo–Greenwood formula, summed by our own script on the levels and velocities of plane-wave PAW DFT in VASP 6.6.1, in PBEsol, r²SCAN and LDA, all on structures that PBEsol relaxed at 400 eV on 2×2×2 k-points. Each method has one self-consistent run on each cell, on 8 other inequivalent k-points, at 400 eV, with a Gaussian smearing of 0.1 eV and the PBE PAW datasets Al and Ru. The moments are collinear and began parallel, but were free to turn over, and no other magnetic order was tried. Each spin's resistivity is fitted alone, and the two are combined in parallel, as if no spin flipped. PBEsol comes first, since r²SCAN tends to overestimate metals' moments. Since weak moments are easily lost, each run's charge first settled without spin, and moments of 1.2 μB on each Ru then had 20 steps of plain mixing, before Pulay's. The last relaxations began in the same way. The perfect crystal was run without spin. A periodic cell conducts perfectly by itself, so each one's conductivity, as a mean over directions, was summed with an added scattering rate η of 0.1 to 0.5 eV (a Lorentzian's half width), and fitted to 1/(ρ + aη) + cη. The result is the cells' mean ρ, and the extrapolation is our own. The atoms are at rest, so it leaves out phonons, as well as grain boundaries, surfaces, spin–orbit coupling and localisation beyond the cell.", "structures found by": "Three supercells of different shapes each had 106 Ru and 106 Al sites. In each, 5 random atoms of each element swapped places. The long-range order is 1 less the shares of each element's sites that hold the other, so that 0 is random. Each cell was shaken and relaxed on the learned potential PET-MAD, and PBEsol then relaxed its atoms and its cell. PBEsol relaxed it again with spin, both from there and from the unrelaxed sites, and the lower end was kept. The disorder is frozen in, and wasn't annealed. We didn't calculate whether the crystal would hold so much, or would hold it in this form, so a real film may instead have other defects, clusters or a second phase.", "our tests": "We compared about 680 of our results with about 3 defects for each 100 sites, in PBEsol, with the dilute limit by another method and program, which they needn't match exactly. In hosts with ample carriers, about 530 defects with no spin gave a median of 0.99 times that limit, with four fifths between 0.78 and 1.22 times, and all between 0.3 and 2.5. Another 70 weak scatterers, whose limit is under 5 µΩ·cm, gave 0.8 to 2.3 times, and 34 that were run with spin 0.2 to 1.9. In semimetals and other hosts with few carriers, 46 gave 0.1 to 3.3 times. That leaves out the cases that we call unresolved and ten whose guests lay in another place, and no larger amount was compared. The functionals share these errors, so their spread is no bound on them.", "lab check": "This method narrowly passed its lab check on crystals. r²SCAN (or PBEsol, for three with moments) was off by a factor of 1.32 on average, where our limit for passing is 1.35, against the measured residual resistivities of 21 crystals with 2 to 26% of vacancies or solutes. It gave 0.6 to 1.3 times the measured value, but 3.5 times for one nitride whose perfect crystal is unstable. It put in the right order all ten pairs that differ only in amount, and whose measured values differ by over 20%. None had interstitials or exchanged atoms, and none was of NiAl, TiN, Ru, Mo, Rh or Ir.", "doubts": ["Its moments began parallel, and its electrons' spins never flip. Unaligned moments or spin–orbit coupling could raise the value. r²SCAN tends to overestimate metals' moments."], "results": {"PBEsol": {"the residual resistivity, in µΩ·cm": 44.1, "the same from each cell alone, µΩ·cm": [43.7, 45.7, 42.9], "the same from η of 0.2 to 0.6 eV, µΩ·cm": 45.8, "the same for each spin alone, along the starting moments and against them, as a mean over the cells with spin, µΩ·cm": [88, 88], "the same for the perfect crystal, which should give zero, µΩ·cm": 0.2, "states at the Fermi level, per eV and atom": 0.72, "the perfect crystal's states there": 0.81, "energy over the perfect crystal, eV per atom": 0.05, "mean and largest size of an atom's moment, μB": [0.03, 1.3], "each cell's net moment and the sum of its atoms' moments' sizes, μB": [[6.8, 6.8], [5.2, 5.3], [3.9, 4.0]]}, "r²SCAN": {"the residual resistivity, in µΩ·cm": 42.4, "the same from each cell alone, µΩ·cm": [41.3, 43.9, 42.1], "the same from η of 0.2 to 0.6 eV, µΩ·cm": 44.2, "the same for each spin alone, along the starting moments and against them, as a mean over the cells with spin, µΩ·cm": [88, 82], "the same for the perfect crystal, which should give zero, µΩ·cm": 0.2, "states at the Fermi level, per eV and atom": 0.65, "the perfect crystal's states there": 0.78, "energy over the perfect crystal, eV per atom": 0.046, "mean and largest size of an atom's moment, μB": [0.05, 1.54], "each cell's net moment and the sum of its atoms' moments' sizes, μB": [[11.8, 12.0], [9.5, 9.5], [9.2, 9.4]]}, "LDA": {"the residual resistivity, in µΩ·cm": 45.3, "the same from each cell alone, µΩ·cm": [45.0, 46.8, 44.0], "the same from η of 0.2 to 0.6 eV, µΩ·cm": 46.9, "the same for each spin alone, along the starting moments and against them, as a mean over the cells with spin, µΩ·cm": [91, 90], "the same for the perfect crystal, which should give zero, µΩ·cm": 0.2, "states at the Fermi level, per eV and atom": 0.73, "the perfect crystal's states there": 0.81, "energy over the perfect crystal, eV per atom": 0.052, "mean and largest size of an atom's moment, μB": [0.02, 1.16], "each cell's net moment and the sum of its atoms' moments' sizes, μB": [[4.8, 5.3], [4.4, 4.4], [2.1, 2.1]]}}, "the methods' range, as % of their mean": 7, "the relaxed cells, in PBEsol": {"density, g/cm³": 7.99, "the perfect crystal's density, g/cm³": 8.06, "swelling over the perfect crystal with as many sites, % by volume (unsure by 0.5 points or more)": 0.8, "the largest principal strain of any cell against the perfect crystal, at equal volumes, % (unsure by up to 2 points)": 0.3, "rms move of the atoms from their sites, Å": 0.08, "shortest and typical distance from an atom of the first element to the nearest of the second, Å": {"Al–Al": [2.6, 2.88], "Al–Ru": [2.45, 2.56], "Ru–Ru": [2.49, 2.94]}}, "the first cell": {"vectors, Å": [[0.002, -11.947, 5.967], [3.001, -5.967, -11.921], [14.94, 2.977, 2.968]], "atoms, Å": [["Al", 4.49, -10.44, -7.45], ["Al", 4.51, -16.42, -4.44], ["Al", 4.51, -13.45, -4.46], ["Al", 4.5, -13.41, -1.45], ["Al", 4.5, -10.44, -4.46], ["Al", 4.57, -10.54, -1.56], ["Al", 4.59, -10.5, 1.55], ["Al", 4.47, -10.43, 4.45], ["Al", 4.4, -7.58, -7.52], ["Al", 4.41, -7.59, -4.41], ["Al", 4.59, -7.37, -1.59], ["Al", 3.0, -8.94, -0.03], ["Al", 4.59, -7.38, 1.56], ["Al", 4.49, -7.49, 4.48], ["Al", 4.41, -4.37, -7.5], ["Al", 4.42, -4.36, -4.39], ["Al", 4.39, -4.58, -1.59], ["Al", 4.4, -4.57, 1.56], ["Al", 7.46, -10.46, -7.42], ["Al", 4.5, -13.43, 1.5], ["Al", 4.41, -1.4, -1.55], ["Al", 4.41, -1.42, 1.58], ["Al", 7.47, -16.41, -4.44], ["Al", 7.48, -13.46, -4.49], ["Al", 7.48, -13.44, -1.45], ["Al", 7.48, -10.44, -4.48], ["Al", 7.45, -10.47, -1.49], ["Al", 7.44, -10.42, 1.47], ["Al", 7.46, -10.46, 4.48], ["Al", 7.56, -7.55, -7.51], ["Al", 7.56, -7.57, -4.42], ["Al", 7.46, -7.44, -1.51], ["Al", 7.46, -7.45, 1.47], ["Al", 7.47, -7.48, 4.48], ["Al", 10.47, -13.44, -4.5], ["Al", 7.56, -4.37, -7.49], ["Al", 5.97, -5.98, -5.95], ["Al", 7.56, -4.39, -4.42], ["Al", 7.55, -4.56, -1.6], ["Al", 7.54, -4.55, 1.56], ["Al", 10.47, -10.45, -7.43], ["Al", 7.47, -13.45, 1.51], ["Al", 7.57, -1.43, -1.51], ["Al", 5.92, -3.06, -0.06], ["Al", 10.46, -7.46, -7.46], ["Al", 10.44, -16.4, -4.47], ["Al", 10.47, -13.43, -1.46], ["Al", 10.45, -10.48, -4.46], ["Al", 10.47, -10.49, -1.47], ["Al", 10.48, -10.43, 1.48], ["Al", 10.48, -10.45, 4.46], ["Al", 10.46, -7.49, -4.49], ["Al", 10.47, -7.46, -1.49], ["Al", 10.47, -7.47, 4.46], ["Al", 13.45, -13.44, -4.5], ["Al", 10.46, -4.47, -7.45], ["Al", 10.45, -4.47, -4.47], ["Al", 10.48, -4.52, -1.52], ["Al", 10.47, -4.52, 1.49], ["Al", 10.47, -4.5, 4.48], ["Al", 10.48, -1.48, -4.48], ["Al", 10.47, -1.5, 1.5], ["Al", 10.45, 1.51, 1.48], ["Al", 13.45, -13.45, -1.48], ["Al", 13.41, -10.46, -4.48], ["Al", 13.45, -10.5, -1.53], ["Al", 13.45, -10.43, 1.49], ["Al", 13.48, -10.48, 4.5], ["Al", 13.37, -7.55, -4.43], ["Al", 13.46, -7.46, -1.54], ["Al", 13.47, -7.47, 1.48], ["Al", 13.47, -7.46, 4.47], ["Al", 13.45, -7.48, 7.45], ["Al", 13.39, -4.44, -7.53], ["Al", 13.36, -4.44, -4.41], ["Al", 13.47, -4.5, -1.54], ["Al", 13.5, -4.51, 1.48], ["Al", 13.49, -4.49, 4.47], ["Al", 16.47, -10.48, -4.46], ["Al", 13.44, -1.5, -4.47], ["Al", 13.45, -1.47, -1.49], ["Al", 13.37, -1.6, 1.42], ["Al", 13.39, -1.67, 4.46], ["Al", 13.39, 1.59, 1.44], ["Al", 16.45, -4.3, -7.47], ["Al", 16.43, -10.47, -1.52], ["Al", 16.43, -10.43, 1.5], ["Al", 1.48, -13.44, 1.5], ["Al", 16.51, -7.56, -4.41], ["Al", 16.43, -7.47, -1.51], ["Al", 1.4, -10.55, -1.57], ["Al", 1.41, -10.5, 1.55], ["Al", 1.52, -10.44, 4.46], ["Al", 14.97, -5.93, -5.92], ["Al", 16.54, -4.4, -4.4], ["Al", 16.42, -4.51, -1.54], ["Al", 1.41, -7.39, -1.58], ["Al", 1.41, -7.39, 1.56], ["Al", 4.51, -13.45, -7.46], ["Al", 16.45, -1.5, -4.47], ["Al", 1.49, -4.46, -4.48], ["Al", 1.59, -4.57, -1.56], ["Al", 1.58, -4.56, 1.56], ["Al", 1.6, -1.42, -1.54], ["Al", 14.94, -0.02, 2.97], ["Al", 4.58, -7.39, -10.35], ["Ru", 17.92, -8.95, -5.95], ["Ru", 0.05, -0.04, -0.01], ["Ru", 3.0, -14.95, -5.94], ["Ru", 2.97, -14.89, -2.98], ["Ru", 3.03, -11.98, -5.93], ["Ru", 3.0, -11.96, -2.99], ["Ru", 2.99, -11.83, 0.01], ["Ru", 3.0, -11.9, 2.93], ["Ru", 2.88, -8.97, -9.1], ["Ru", 2.99, -8.98, -5.97], ["Ru", 2.97, -8.99, -2.85], ["Ru", 3.0, -8.95, 2.86], ["Ru", 3.01, -5.95, -8.93], ["Ru", 3.12, -5.95, -5.95], ["Ru", 2.98, -6.02, -3.05], ["Ru", 3.0, -6.11, 0.0], ["Ru", 2.99, -6.02, 3.03], ["Ru", 2.98, -2.95, -5.96], ["Ru", 2.97, -2.96, -2.97], ["Ru", 3.03, -3.0, 0.01], ["Ru", 3.01, 0.01, 0.02], ["Ru", 5.97, -14.93, -5.96], ["Ru", 5.98, -14.91, -2.96], ["Ru", 5.98, -11.95, -5.95], ["Ru", 6.02, -11.98, -3.01], ["Ru", 5.99, -11.95, 0.02], ["Ru", 6.02, -11.96, 3.02], ["Ru", 6.0, -8.96, -8.94], ["Ru", 5.98, -8.87, -5.97], ["Ru", 6.0, -8.97, -2.98], ["Ru", 5.9, -8.94, -0.02], ["Ru", 6.0, -8.95, 2.99], ["Ru", 5.97, -8.99, 5.96], ["Ru", 5.99, -5.94, -8.76], ["Ru", 6.0, -5.96, -3.16], ["Ru", 5.98, -5.83, -0.02], ["Ru", 6.01, -5.94, 3.02], ["Ru", 5.98, -3.06, -5.94], ["Ru", 5.99, -2.98, -2.83], ["Ru", 7.39, -1.57, 1.39], ["Ru", 6.0, -3.0, 2.9], ["Ru", 5.98, -0.04, 0.02], ["Ru", 8.99, -14.89, -2.99], ["Ru", 8.97, -11.95, -5.96], ["Ru", 8.97, -11.96, -2.98], ["Ru", 8.96, -11.93, 0.03], ["Ru", 8.98, -11.91, 2.96], ["Ru", 8.99, -8.97, -5.98], ["Ru", 9.0, -9.0, -2.93], ["Ru", 8.96, -8.95, -0.01], ["Ru", 10.48, -7.49, 1.48], ["Ru", 8.97, -8.97, 2.97], ["Ru", 8.96, -8.98, 5.94], ["Ru", 8.98, -5.96, -8.93], ["Ru", 8.9, -5.97, -5.97], ["Ru", 8.99, -6.0, -3.02], ["Ru", 8.97, -5.96, 0.0], ["Ru", 8.99, -5.99, 3.0], ["Ru", 8.98, -2.97, -5.94], ["Ru", 9.01, -2.96, -2.94], ["Ru", 10.48, -1.45, -1.47], ["Ru", 8.95, -3.0, 0.02], ["Ru", 9.0, -2.97, 3.01], ["Ru", 13.5, -7.42, -7.4], ["Ru", 8.99, 0.02, 0.02], ["Ru", 11.95, -14.93, -3.0], ["Ru", 11.96, -11.95, -5.97], ["Ru", 11.96, -11.98, -2.99], ["Ru", 11.98, -11.94, 0.02], ["Ru", 11.97, -11.93, 2.99], ["Ru", 11.95, -8.97, -5.98], ["Ru", 11.93, -8.99, -2.96], ["Ru", 11.97, -8.96, -0.02], ["Ru", 11.97, -8.97, 2.98], ["Ru", 11.95, -8.95, 5.93], ["Ru", 11.92, -6.01, -9.01], ["Ru", 12.0, -5.99, -6.0], ["Ru", 11.95, -5.99, -3.01], ["Ru", 11.97, -5.98, -0.01], ["Ru", 11.98, -5.98, 2.98], ["Ru", 11.96, -5.97, 5.96], ["Ru", 11.96, -3.01, -5.96], ["Ru", 11.95, -2.96, -2.96], ["Ru", 11.92, -3.03, -0.03], ["Ru", 11.95, -3.04, 2.96], ["Ru", 11.96, 0.0, 0.04], ["Ru", 12.04, 0.0, 3.03], ["Ru", 14.94, -14.92, -2.99], ["Ru", 16.44, -13.42, -1.49], ["Ru", 14.94, -11.97, -3.0], ["Ru", 14.95, -11.96, 0.01], ["Ru", 14.93, -11.94, 2.96], ["Ru", 14.93, -8.96, -5.94], ["Ru", 14.94, -8.99, -3.01], ["Ru", 14.9, -9.01, -0.06], ["Ru", 14.93, -8.97, 2.98], ["Ru", 14.94, -8.98, 5.99], ["Ru", 14.95, -5.99, -3.14], ["Ru", 14.93, -5.99, -0.04], ["Ru", 15.04, -5.97, 2.96], ["Ru", 14.94, -5.98, 5.97], ["Ru", 14.92, -3.07, -5.94], ["Ru", 14.94, -2.99, -3.01], ["Ru", 14.91, -2.98, -0.05], ["Ru", 14.97, -2.9, 2.95], ["Ru", 14.94, -0.01, 0.14]]}, "run_times": ["relaxations with the learned potential PET-MAD, and not DFT, 4 runs (212 atoms): 30 to 37 s each on 4 vCPUs (AMD EPYC).", "PBEsol relaxation, in VASP, 10 runs (212 atoms): 563 to 16,457 s each on 32 vCPUs (AMD EPYC, Intel Xeon).", "r²SCAN single point with optical matrix elements, in VASP, 6 runs (212 atoms): 1,900 to 11,230 s each on 32 vCPUs (AMD EPYC, Intel Xeon).", "PBEsol single point with optical matrix elements, in VASP, 6 runs (212 atoms): 965 to 8,614 s each on 32 vCPUs (AMD EPYC, Intel Xeon).", "LDA single point with optical matrix elements, in VASP, 6 runs (212 atoms): 1,950 to 7,416 s each on 32 vCPUs (AMD EPYC)."]}